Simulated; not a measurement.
{"material": "ScPd₂Ga on F-terminated diamond(110)", "family": "contacts to diamond", "design": {"semiconductor": "diamond", "face": "(110)", "contact": "ScPd2Ga", "termination": "F"}, "name": "ScPd₂Ga on F-terminated diamond(110)", "semiconductor": "diamond", "semiconductor_face": "(110)", "contact": "ScPd2Ga", "contact_structure": "relaxed from COD 1523491", "contact_space_group": "Fm-3m", "spin": "none, so any magnetic order is left out", "terminating_element": "F", "segregated_element": null, "method": "Periodic cells of alternating semiconductor and contact, each with two interfaces and its own orientation of the contact, which takes the strain. The learned potential PET-MAD chose each cell's endings and arrangement. Our DFT code then relaxed all but the semiconductor's middle in r²SCAN (PAW, 480 eV). A barrier joins r²SCAN's Fermi level to the bulk's HSE06 band edges through the electrostatic potential in that middle, with spin–orbit coupling in the valence edge. It and the interface energy are means of the cell's two interfaces. The interface energy is against the bulk semiconductor and the strained contact, whose strain energy is the learned potential's, at the chemical potentials given, which are in the middle of any range that is left free, and against the pure element for any added atoms. That with no reservoir has each cell at the potentials that favour it least, of those that the two crystals allow. A relaxation has settled once its forces are under 0.12 eV/Å and the next step promises under 0.03 eV, or once they are under 0.35 eV/Å and two steps have gained under 0.03 eV.", "check_against_measurements": {"summary": "This method failed its comparison with measurements on such contacts. Against published hole barriers of 38 contacts on bare or terminated diamond, it was 0.62 eV off (root mean square), and 0.31 eV too high on average. The difference between two contacts or terminations was 0.66 eV off, which ties with the 0.67 eV of predicting none. Compounds and interface energies are unchecked. That comparison came before terminated faces were made to keep their order, and a rerun of most of those cases was no better. The calculated gap is 5.30 eV, against a measured 5.47 (as quoted by Baumann and Nemanich, Journal of Applied Physics 83, 2072, 1998). So these values are this method's, and aren't known to be a real contact's.", "properties": {}}, "notes": ["with one cell, the barrier is that of the arrangement found, and another search could give a different one", "the interface energy includes the added atoms' binding, against their own gas or crystal, so it can be negative", "every interface is clean and at 0 K; the search lets the outer 3 to 4 Å of each crystal mix, which for a reactive metal can take up most or all of the contact, as that may be only 11 Å thick", "the search is short and can miss the lowest arrangement, and the barriers have no image lowering or band bending", "the k-mesh is shifted to leave out the zone's centre, so states at a band's very edge aren't sampled; a negative barrier means that the Fermi level lies in the band, and its size is rough", "VASP supplied the band edges' small steps from the k-mesh to the true extrema, and the spin–orbit shift", "each face has one terminating atom for each of its outer atoms, and the search favoured arrangements that keep that layer on it under the contact"], "caution": "Some of these results are doubtful; see the notes after them.", "electron_barrier_eV": 0.33, "hole_barrier_eV": 4.97, "hse06_band_gap_eV": 5.3, "interface_energy_J_per_m2": -3.46, "interface_energy_with_no_reservoir_J_per_m2": -3.46, "values_are": "means over the cells", "cells_without_a_result": 0, "barrier_standard_error_eV": 0.23, "barrier_standard_error_is": "from the 0.23 eV by which such a contact's cells usually scatter", "chemical_potentials_against_the_elements_eV": {"C": 0.0, "Sc": -1.2, "Pd": -0.6, "Ga": -1.2}, "cells": [{"contact_face": "(110)", "contact_strains_percent": [-2.7, -2.7], "area_angstrom2": 26.9, "formula": "C84F12Ga6Pd12Sc6", "electron_barrier_eV": 0.33, "hole_barrier_eV": 4.97, "interface_energy_J_per_m2": -3.46, "k_mesh": [6, 4, 1], "largest_force_eV_per_angstrom": 0.231, "relaxation_settled": true, "thickest_mixed_layer_angstrom": 0.0, "contact_atoms": 24, "contact_atoms_over_3.6_angstrom_from_the_semiconductors": 24, "structure_from_the_learned_potential": {"lattice_angstrom": [[2.518, 3.561, 0.0], [-5.035, 3.561, 0.0], [-1.306, 2.341, 35.507]], "species": ["Ga", "Sc", "Pd", "Pd", "Pd", "Pd", "Ga", "Sc", "F", "F", "F", "F", "F", "F", "C", "C", "C", "C", "C", "C", "C", "C", "C", "C", "C", "C", "C", "C", "C", "C", "C", "C", "C", "C", "C", "C", "C", "C", "C", "C", "C", "C", "C", "C", "C", "C", "C", "C", "C", "C", "C", "C", "C", "C", "C", "C", "C", "C", "C", "C", "C", "C", "C", "C", "C", "C", "C", "C", "C", "C", "C", "C", "C", "C", "C", "C", "C", "C", "C", "C", "C", "C", "C", "C", "C", "C", "C", "C", "C", "C", "C", "C", "C", "C", "C", "C", "C", "C", "F", "F", "F", "F", "F", "F", "Sc", "Ga", "Pd", "Pd", "Pd", "Pd", "Sc", "Ga", "Pd", "Sc", "Pd", "Ga", "Pd", "Sc", "Pd", "Ga"], "cartesian_positions_angstrom": [[-2.495, 5.506, -14.378], [0.008, 3.736, -14.395], [0.101, 0.997, -14.165], [-2.598, 2.913, -14.112], [1.293, 2.82, -12.261], [-1.252, 4.638, -12.235], [-1.234, 1.939, -12.145], [-3.765, 3.738, -11.342], [-2.519, 3.112, -9.432], [-2.524, 6.674, -9.42], [0.0, 3.109, -9.384], [-3.77, 4.963, -9.378], [-1.265, 4.952, -9.367], [-1.259, 1.405, -9.346], [0.002, 3.597, -8.113], [-2.509, 3.591, -8.121], [-0.0, 0.042, -8.113], [-1.255, 4.427, -8.11], [-3.772, 4.419, -8.102], [1.258, 4.428, -8.103], [-2.521, 2.65, -6.925], [-2.521, 6.212, -6.924], [0.0, 2.657, -6.924], [-1.264, 5.355, -6.92], [1.256, 1.801, -6.921], [-1.257, 1.798, -6.914], [-2.518, 3.563, -5.664], [-0.001, 0.006, -5.663], [-1.259, 4.449, -5.664], [1.259, 4.45, -5.66], [-3.775, 4.448, -5.663], [0.001, 3.564, -5.663], [-2.517, 6.229, -4.409], [-2.518, 2.669, -4.408], [1.258, 1.788, -4.406], [-1.261, 5.343, -4.409], [-0.003, 2.67, -4.406], [-1.26, 1.784, -4.405], [-2.518, 3.561, -3.147], [-1.259, 4.451, -3.147], [-2.518, 7.121, -3.147], [-3.777, 4.451, -3.147], [0.0, 3.561, -3.147], [-1.259, 0.89, -3.147], [-1.259, 5.341, -1.888], [-2.518, 2.67, -1.888], [-3.777, 5.341, -1.888], [-2.518, 6.231, -1.888], [-1.259, 1.78, -1.888], [0.0, 2.67, -1.888], [-2.518, 3.561, -0.629], [-1.259, 4.451, -0.629], [-2.518, 7.121, -0.629], [-3.777, 4.451, -0.629], [0.0, 3.561, -0.629], [1.259, 4.451, -0.629], [-1.259, 5.341, 0.629], [-2.518, 2.67, 0.629], [-3.777, 5.341, 0.629], [-2.518, 6.231, 0.629], [-1.259, 1.78, 0.629], [0.0, 2.67, 0.629], [-2.518, 3.561, 1.888], [-1.259, 4.451, 1.888], [-2.518, 7.121, 1.888], [-3.777, 4.451, 1.888], [0.0, 3.561, 1.888], [1.259, 4.451, 1.888], [-1.259, 5.341, 3.147], [-2.518, 2.67, 3.147], [-3.777, 5.341, 3.147], [-2.518, 6.231, 3.147], [-1.259, 1.78, 3.147], [0.0, 2.67, 3.147], [-3.776, 4.451, 4.407], [-2.515, 3.57, 4.41], [-1.254, 4.452, 4.408], [0.001, 0.005, 4.408], [0.003, 3.564, 4.405], [1.259, 4.448, 4.403], [-3.775, 5.345, 5.664], [-1.255, 5.345, 5.668], [-2.514, 6.228, 5.668], [-1.261, 1.777, 5.659], [-0.002, 2.667, 5.658], [-2.516, 2.668, 5.664], [1.257, 4.43, 6.912], [-3.772, 4.436, 6.921], [-1.253, 4.431, 6.922], [-2.515, 3.576, 6.931], [0.003, 0.021, 6.933], [0.002, 3.567, 6.923], [-1.256, 1.796, 8.102], [-1.256, 5.372, 8.101], [1.26, 1.812, 8.106], [-2.512, 2.627, 8.117], [-2.513, 6.196, 8.124], [-0.003, 2.631, 8.118], [-1.26, 1.248, 9.344], [-3.775, 4.825, 9.358], [-1.262, 4.824, 9.382], [-0.014, 3.114, 9.396], [-2.51, 3.11, 9.431], [-2.501, 6.671, 9.439], [-1.265, 6.039, 11.345], [1.251, 4.27, 12.153], [-3.771, 5.139, 12.246], [-1.282, 3.395, 12.265], [-2.431, 6.863, 14.13], [-0.092, 5.218, 14.165], [-0.0, 2.482, 14.403], [-2.529, 4.266, 14.388], [-1.237, 3.363, 16.705], [-1.273, 6.058, 16.517], [-3.822, 5.19, 16.716], [1.245, 4.275, 16.538], [-2.504, 6.925, 18.792], [-0.016, 2.496, 18.999], [-0.054, 5.192, 18.816], [-2.538, 4.278, 18.978]]}, "structure_relaxed_in_r2scan": {"lattice_angstrom": [[2.518, 3.561, 0.0], [-5.035, 3.561, 0.0], [-1.523, 2.421, 37.025]], "species": ["Ga", "Sc", "Pd", "Pd", "Pd", "Pd", "Ga", "Sc", "F", "F", "F", "F", "F", "F", "C", "C", "C", "C", "C", "C", "C", "C", "C", "C", "C", "C", "C", "C", "C", "C", "C", "C", "C", "C", "C", "C", "C", "C", "C", "C", "C", "C", "C", "C", "C", "C", "C", "C", "C", "C", "C", "C", "C", "C", "C", "C", "C", "C", "C", "C", "C", "C", "C", "C", "C", "C", "C", "C", "C", "C", "C", "C", "C", "C", "C", "C", "C", "C", "C", "C", "C", "C", "C", "C", "C", "C", "C", "C", "C", "C", "C", "C", "C", "C", "C", "C", "C", "C", "F", "F", "F", "F", "F", "F", "Sc", "Ga", "Pd", "Pd", "Pd", "Pd", "Sc", "Ga", "Pd", "Sc", "Pd", "Ga", "Pd", "Sc", "Pd", "Ga"], "cartesian_positions_angstrom": [[-2.562, 5.565, -14.963], [-0.096, 3.821, -15.246], [0.004, 1.078, -15.078], [-2.661, 2.966, -14.757], [1.098, 2.977, -12.942], [-1.198, 4.604, -12.868], [-1.291, 1.997, -12.676], [-3.86, 3.812, -12.546], [-2.512, 3.089, -9.373], [-2.52, 6.644, -9.369], [0.003, 3.082, -9.36], [-3.782, 4.941, -9.367], [-1.259, 4.927, -9.36], [-1.251, 1.381, -9.355], [-0.0, 3.589, -8.118], [-2.516, 3.586, -8.121], [0.002, 0.032, -8.121], [-1.26, 4.423, -8.116], [-3.773, 4.424, -8.121], [1.259, 4.425, -8.117], [-2.516, 2.658, -6.92], [-2.518, 6.22, -6.924], [-0.001, 2.658, -6.921], [-1.258, 5.356, -6.919], [1.258, 1.795, -6.924], [-1.259, 1.792, -6.919], [-2.518, 3.562, -5.662], [0.001, 0.001, -5.664], [-1.258, 4.45, -5.663], [1.258, 4.449, -5.662], [-3.777, 4.452, -5.664], [-0.0, 3.561, -5.664], [-2.517, 6.232, -4.406], [-2.517, 2.67, -4.406], [1.259, 1.781, -4.406], [-1.258, 5.341, -4.405], [-0.001, 2.671, -4.406], [-1.258, 1.779, -4.405], [-2.518, 3.561, -3.147], [-1.259, 4.451, -3.147], [-2.518, 7.121, -3.147], [-3.777, 4.451, -3.147], [0.0, 3.561, -3.147], [-1.259, 0.89, -3.147], [-1.259, 5.341, -1.888], [-2.518, 2.67, -1.888], [-3.777, 5.341, -1.888], [-2.518, 6.231, -1.888], [-1.259, 1.78, -1.888], [0.0, 2.67, -1.888], [-2.518, 3.561, -0.629], [-1.259, 4.451, -0.629], [-2.518, 7.121, -0.629], [-3.777, 4.451, -0.629], [0.0, 3.561, -0.629], [1.259, 4.451, -0.629], [-1.259, 5.341, 0.629], [-2.518, 2.67, 0.629], [-3.777, 5.341, 0.629], [-2.518, 6.231, 0.629], [-1.259, 1.78, 0.629], [0.0, 2.67, 0.629], [-2.518, 3.561, 1.888], [-1.259, 4.451, 1.888], [-2.518, 7.121, 1.888], [-3.777, 4.451, 1.888], [0.0, 3.561, 1.888], [1.259, 4.451, 1.888], [-1.259, 5.341, 3.147], [-2.518, 2.67, 3.147], [-3.777, 5.341, 3.147], [-2.518, 6.231, 3.147], [-1.259, 1.78, 3.147], [0.0, 2.67, 3.147], [-3.775, 4.448, 4.404], [-2.517, 3.559, 4.406], [-1.26, 4.451, 4.407], [0.0, 0.0, 4.406], [-0.0, 3.561, 4.405], [1.259, 4.451, 4.405], [-3.777, 5.341, 5.66], [-1.258, 5.342, 5.667], [-2.518, 6.229, 5.663], [-1.259, 1.779, 5.662], [-0.001, 2.668, 5.66], [-2.517, 2.67, 5.666], [1.258, 4.437, 6.919], [-3.777, 4.437, 6.919], [-1.259, 4.436, 6.925], [-2.518, 3.573, 6.924], [-0.0, 0.012, 6.922], [-0.0, 3.571, 6.917], [-1.258, 1.804, 8.114], [-1.258, 5.37, 8.123], [1.256, 1.809, 8.115], [-2.516, 2.64, 8.121], [-2.519, 6.201, 8.121], [-0.003, 2.644, 8.115], [-1.263, 1.291, 9.354], [-3.782, 4.862, 9.36], [-1.253, 4.861, 9.378], [-0.008, 3.152, 9.357], [-2.51, 3.151, 9.371], [-2.52, 6.701, 9.373], [-1.185, 5.921, 12.386], [1.3, 4.163, 12.549], [-3.829, 5.118, 12.731], [-1.106, 3.195, 12.771], [-2.363, 6.754, 14.691], [0.006, 5.082, 14.842], [0.083, 2.356, 15.047], [-2.457, 4.152, 14.828], [-1.246, 3.302, 17.286], [-1.297, 6.009, 17.116], [-3.874, 5.164, 17.414], [1.186, 4.254, 17.233], [-2.522, 6.879, 19.31], [-0.042, 2.457, 19.751], [-0.126, 5.188, 19.664], [-2.575, 4.248, 19.588]]}}], "notes_on_the_results": {"notes": ["at electron barriers under 0.36 eV the Fermi level is inside r²SCAN's own conduction band, whose electrons may hold the barrier up"]}, "run_times": ["structure search with the learned potential PET-MAD (120 atoms): 1,081 s on 16 vCPUs (AMD EPYC).", "r²SCAN relaxation in our DFT code (120 atoms): 740 s on 16 vCPUs (Intel Xeon).", "r²SCAN single point in our DFT code (120 atoms): 382 s on 16 vCPUs (Intel Xeon)."]}